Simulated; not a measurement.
{"formula": "La2AuGe", "space_group": "P2_1/m", "property": "Bader charges", "method": {"name": "r²SCAN, with Bader's analysis of the density", "program": "our DFT code", "known_error": "In our tests on over 100 crystals, our DFT code's and VASP's mean charges of an element differed by 0.01 e in the median, and by about 0.3 e at most, in perchlorates, where our DFT code's match a calculation with all the electrons."}, "notes": ["A Bader charge is not an oxidation state: in a salt it's usually smaller, and in an alloy it also counts how the atoms share the space.", "Our own script averages the atoms' charges, and gives any maximum of the density on a bond between two like atoms of a non-metal or metalloid to those atoms.", "Electrons between the atoms, as in an electride, count as an atom's unless the density has a maximum there.", "The values leave out spin–orbit coupling."], "caution": "The crystal's structure or ground state is in some doubt; see the notes after the results.", "values": {"mean_charges_e": {"La": 1.45, "Au": -1.42, "Ge": -1.49}, "mean_basin_volumes_Å3": {"La": 24.5, "Au": 31.6, "Ge": 31.1}}, "structure": {"cell": {"a": 6.199, "b": 4.525, "c": 8.608, "beta": 112.33}, "sites": [["La", "2e", 0.207, 0.25, 0.4262], ["La", "2e", 0.7033, 0.25, 0.9321], ["Au", "2e", 0.1283, 0.25, 0.7934], ["Ge", "2e", 0.6274, 0.25, 0.2929]], "relaxed_in": "r²SCAN", "starting_structure": "a calculated one from the Alexandria database"}, "ground_state": {"method": "r²SCAN", "program": "our DFT code", "energy_above_hull_meV_per_atom": 49, "magnetic_order": "ferromagnetic", "kind_of_order_is_decided_in_this_method": false}, "notes_on_the_results": {"notes": ["The remaining notes are on the crystal's structure and ground state.", "Learned potentials relaxed some other structures of this formula and put them higher, and DFT didn't calculate them, so one may still be lower.", "The magnetic order is undecided, since the lowest states are too close to rank with confidence. DFT often gives a metal weak moments that the real one lacks, so this one's may not be real."]}, "run_times": {"this_property": ["Our DFT code, r²SCAN single point with Bader charges (8 atoms, 384 k-points, spin-polarised): 63 s on 16 vCPUs (AMD EPYC)."]}}